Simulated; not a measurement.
{"formula": "Y4Rh3", "space_group": "R-3m", "property": "orbital make-up of the electronic states", "method": {"name": "r²SCAN, with Löwdin's projections of the states", "program": "our DFT code", "known_error": "In our tests on 61 crystals, our DFT code and VASP agreed within 0.05 eV on a centre and 1 point on a share nine times in ten, but another choice of orbitals often changes a share by 10 to 60% of itself, and typically moves a centre by 0.1 eV, or by 0.3 for an early metal's d and 0.7 for a metal's p."}, "notes": ["Our DFT code projects the states on free atoms' orbitals, made orthogonal by Löwdin's method, and our own script averages over energy, so counts and shares are approximate.", "A shell's centre is the mean energy of the middle 80% of its filled states, over all its element's atoms, and its marks are the means around their 10% and 90% points. Its count includes its share of the bonds, so a formally empty shell has one too.", "Energies are from the Fermi level, and states are counted down to −12 eV, or −17 for Y 4d. A shell may have gaps between its marks, so its centre is a mean and needn't be a level. Weight in a distant band can pull a mark far out, and the centre too.", "Densities of states are of both spins, and are converged to about 5%, except beside narrow peaks and in dips. Those at the Fermi level are averaged over about 0.1 eV, so beside a steep edge they take in its tail.", "The rest of the states lies in shells that aren't named, such as most elements' outer s, or in no orbital, as between the atoms. Most metals' empty p shells aren't projected on, so their neighbours' counts and shares take in part of that weight.", "The d shell of Y is wide enough to take in part of the neighbours' states, so its weight in the filled states and at the Fermi level can be too high."], "values": {"filled_shells": {"Y 4d": {"electrons_per_atom": 2.0, "centre_eV": -2.13, "lower_mark_eV": -3.5, "upper_mark_eV": -0.4}, "Rh 4d": {"electrons_per_atom": 8.4, "centre_eV": -2.43, "lower_mark_eV": -3.3, "upper_mark_eV": -1.5}}, "states_at_the_fermi_level_per_eV_per_atom": 0.46, "mean_states_per_eV_per_atom_in_ranges_from_the_fermi_level": {"−1.5 to 0 eV": 0.61, "−0.3 to 0 eV": 0.44, "0 to 0.3 eV": 0.44, "0 to 1.5 eV": 0.67}, "shares_at_the_fermi_level_percent": {"Y 4d": 62, "Rh 4d": 13, "the rest": 26}, "states_at_the_fermi_level_per_eV_per_atom_of_its_element": {"Y 4d": 0.5, "Rh 4d": 0.14}}, "structure": {"cell": {"a": 4.798, "c": 23.73}, "sites": [["Y", "6c", 0, 0, 0.125], ["Y", "6c", 0, 0, 0.3757], ["Rh", "3a", 0, 0, 0], ["Rh", "6c", 0, 0, 0.2509]], "relaxed_in": "r²SCAN", "starting_structure": "a calculated one from the Alexandria database"}, "ground_state": {"method": "r²SCAN", "program": "our DFT code", "energy_above_hull_meV_per_atom": 12, "magnetic_order": "none"}, "notes_on_the_results": {"notes": ["Within 1.5 eV of the Fermi level the density of states, per eV and atom and averaged over about 0.1 eV, is highest (1.17) at the upper end of that range. Within 1.5 eV of the Fermi level it is lowest (0.39) at −0.30 eV.", "The remaining notes are on the crystal's structure and ground state.", "An estimate puts this formula's other structure higher. It rests on a stored DFT result in our DFT code's r²SCAN."]}, "run_times": {"this_property": ["Our DFT code, r²SCAN single point with density of states (7 atoms, 9×9×9 k-mesh, 16×16×16 k-mesh for the density of states): 23 s on 16 vCPUs (AMD EPYC)."]}}